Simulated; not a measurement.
{"material": "amorphous SiO₂/largely crystalline HfO₂ with an oxide layer of 75% Zr and 25% Y", "family": "dipole layers between amorphous silica and largely crystalline hafnia", "design": {"dopant": "Y", "codopant": "Zr", "share": 75}, "added_cations_1e14_per_cm2": {"Y": 1.81, "Zr": 5.44}, "method": "Learned potentials made this structure. NEP89 quenched the two films, and PET-MAD relaxed them, and then, with every mass set to 25 u, melted the middle of the stack at 5000 K, held it at 3200 K for 4.5 ps, cooled it to 1400 K in 9 ps and then to 100 K, and relaxed it. r²SCAN at 500 eV (PAW, Γ point, dipole correction) then relaxed it for up to 12 steps, towards 0.12 eV/Å. Atoms tagged 0 stayed where the potentials put them, and those tagged 2 moved as one body. The undoped stacks' and crystalline oxides' values were calculated beforehand in the DFT code, with the same PAW files. A threshold shift is the vacuum step of a blank, which is the same stack with a layer of HfO₂, less this stack's.", "check_against_measurements": "This method missed its check: for six elements, differences between mean shifts were 0.32 V off, where 0.25 was allowed and predicting no change gives 0.44. That supports a large change's direction, and not its size. The other quantities are unchecked. Measured with Y alone, in other stacks: −0.14 V for 0.1 nm of its oxide, and −0.22 V for 0.7 nm (Zheng et al., IEEE Transactions on Electron Devices, 2022). No measured shift was compared for Zr.", "limits": "There is no silicon channel, gate metal or fixed charge, and the layer was put at the interface by hand. The potentials have no explicit long-range electrostatics. PET-MAD's energies favour large dipoles more than r²SCAN's do, so it probably exaggerates differences between layers. The slab's free faces can set its gap. The melt's height is fixed by an assumed volume for each oxide, which the added thickness mostly repeats.", "note": "This is one small glass. Its step scatters from glass to glass by 0.6 to 1.2 V, depending on the layer, so only the mean of many is a prediction. A state's shares are as the DFT code divides it among the atoms, and another division would give other shares.", "zero_of_the_shifts": "The blank only adds HfO₂ to HfO₂, which should shift nothing, yet its vacuum step lies 0.26 ± 0.05 V from that of the stack with no layer, for an unknown cause. So the zero of these shifts is unsure by about that much, and those from the blank were mostly more negative than the measured ones. This layer's mean shift is negative from the blank and positive from the stack with no layer, so the calculation doesn't show which way it moves a threshold.", "threshold_shift_of_all_cells_V": {"mean": -0.12, "standard_error": 0.061, "cells": 127, "mean_from_the_stack_with_no_layer": 0.141}, "r2SCAN": {"vacuum_step_hafnia_less_silica_eV": -0.557, "slab_gap_eV": 3.43, "highest_filled_state_shares": {"O": 0.94, "Si": 0.0, "Hf": 0.05, "Zr": 0.01, "Y": 0.0}, "lowest_empty_state_shares": {"O": 0.37, "Si": 0.02, "Hf": 0.06, "Zr": 0.55, "Y": 0.01}, "threshold_shift_V": 0.01, "largest_force_left_eV_per_angstrom": 0.106, "dopants": {"Y": {"effective_coordination_number": 4.04, "oxygen_bond_angstrom": 2.181, "share_of_its_oxygens_on_Si": 0.38, "share_of_its_oxygens_on_Hf": 0.25}, "Zr": {"effective_coordination_number": 5.77, "oxygen_bond_angstrom": 2.108, "share_of_its_oxygens_on_Si": 0.37, "share_of_its_oxygens_on_Hf": 0.57}}, "Si_O_Si_bridges": 40, "oxygens_on_one_Si": 16, "O_O_bonds": 0}, "structure_from_the_learned_potentials": {"cell_angstrom": [10.5, 10.5, 29.0], "elements": "O O Si Si O O O O O Si O O O Si Si Si O O Si O Si O O Si O Si O Si O O O O O O O Si Si O Si O Si Si Si O O O Si Si O Si O O O O Si O O Si O O O O O O Si O O O O O Si O Hf O O O O Hf Hf Hf O O O O O Hf O Hf O Hf O O O O Hf Hf O O Hf O O O Hf Hf Hf O O O O Hf O O Hf O O Hf Hf O O O O O O O O Hf O Hf O O O O Hf O O O Hf Hf O Hf O O Hf O O O O O O Zr Zr O Y O O Zr Zr Zr O O Y O O O O Zr O", "tags": "01011100010100111110101100111011011000000010000101000001101110110101001122121222111121212111222212121112122211222112112212211112111212212221121211111111111111111111111", "positions_angstrom": [[4.548, 9.423, 6.161], [9.879, 3.552, 9.179], [1.286, 8.733, 8.77], [1.065, 1.056, 9.832], [2.825, 6.85, 10.476], [4.844, 2.312, 10.91], [8.358, 1.677, 8.331], [8.595, 7.397, 7.624], [8.01, 4.345, 7.436], [3.072, 5.625, 9.445], [7.079, 8.586, 5.671], [2.375, 1.831, 10.393], [4.397, 6.359, 8.548], [4.321, 5.8, 7.051], [2.212, 0.314, 15.132], [6.123, 1.366, 11.192], [1.376, 9.864, 9.979], [8.396, 8.497, 14.518], [7.84, 7.107, 13.813], [0.946, 1.65, 8.313], [9.363, 7.289, 9.033], [2.76, 8.645, 8.082], [6.28, 0.793, 9.696], [9.104, 1.214, 11.932], [8.089, 6.135, 5.445], [7.242, 4.876, 6.092], [8.804, 10.09, 12.147], [3.678, 2.604, 9.785], [4.674, 5.16, 15.429], [6.336, 0.711, 5.189], [8.655, 5.417, 18.296], [1.544, 5.085, 9.065], [6.229, 2.314, 7.228], [3.246, 0.594, 13.856], [3.724, 4.216, 9.907], [0.662, 1.818, 6.702], [0.393, 9.435, 6.095], [3.767, 2.085, 8.163], [6.037, 2.273, 5.631], [2.039, 2.406, 6.126], [8.977, 3.139, 7.9], [6.831, 1.205, 8.229], [4.405, 10.16, 13.241], [0.237, 0.528, 5.796], [6.647, 10.227, 7.608], [4.456, 2.57, 5.49], [3.451, 2.866, 6.746], [9.165, 8.553, 11.638], [1.895, 8.942, 5.653], [0.096, 4.834, 9.89], [9.952, 2.892, 6.617], [6.951, 3.549, 5.119], [3.434, 4.455, 7.028], [9.718, 8.455, 5.502], [8.378, 7.651, 6.037], [7.634, 1.87, 11.551], [9.284, 5.852, 9.717], [3.227, 8.516, 6.508], [3.754, 9.211, 12.122], [6.243, 6.889, 13.864], [0.417, 4.754, 11.447], [3.613, 6.975, 6.181], [9.388, 1.838, 13.391], [6.036, 4.751, 17.919], [6.135, 9.835, 6.111], [8.964, 8.522, 10.018], [0.512, 7.299, 8.946], [8.145, 7.467, 12.225], [0.296, 9.447, 7.708], [5.799, 5.492, 6.485], [5.048, 5.583, 16.921], [5.715, 0.458, 12.548], [1.486, 0.168, 22.351], [5.32, 8.922, 21.872], [6.458, 6.994, 20.114], [0.117, 0.171, 23.824], [0.608, 10.076, 17.772], [9.323, 1.917, 23.451], [1.485, 7.168, 22.35], [9.323, 8.916, 23.454], [8.703, 9.078, 18.034], [9.238, 0.373, 15.683], [5.772, 7.051, 17.001], [1.238, 9.545, 14.905], [5.366, 7.171, 23.83], [7.683, 7.335, 18.336], [8.177, 0.167, 23.88], [5.135, 5.366, 19.826], [2.597, 1.918, 22.067], [10.201, 5.458, 19.767], [6.484, 3.711, 20.212], [3.649, 5.411, 17.879], [0.118, 7.17, 23.824], [8.177, 3.668, 23.878], [4.07, 8.916, 23.455], [6.734, 7.168, 22.356], [3.576, 2.116, 18.212], [0.07, 5.423, 21.867], [2.354, 0.42, 18.368], [7.845, 1.918, 22.068], [1.257, 7.111, 20.124], [9.115, 0.064, 20.016], [7.791, 3.487, 18.35], [1.485, 3.668, 22.35], [4.751, 8.892, 19.913], [8.177, 7.167, 23.881], [5.366, 0.17, 23.829], [7.846, 5.419, 22.067], [0.356, 6.935, 15.302], [5.017, 1.988, 19.746], [7.848, 8.917, 22.068], [5.366, 3.67, 23.83], [4.069, 5.417, 23.456], [3.876, 3.78, 20.042], [1.221, 3.81, 20.273], [4.07, 1.916, 23.457], [10.004, 2.269, 15.291], [3.879, 0.237, 19.872], [0.071, 8.922, 21.868], [5.319, 5.422, 21.873], [3.5, 7.61, 16.006], [0.117, 3.669, 23.822], [2.925, 3.668, 23.878], [6.462, 10.337, 16.403], [1.085, 2.136, 18.307], [10.211, 1.787, 19.767], [9.211, 3.611, 19.886], [6.735, 0.167, 22.357], [6.333, 1.965, 18.238], [8.834, 1.746, 18.237], [6.045, 8.999, 18.425], [2.925, 0.167, 23.879], [2.321, 7.054, 18.362], [0.07, 1.922, 21.865], [2.599, 8.918, 22.064], [1.222, 0.146, 20.182], [9.322, 5.418, 23.452], [6.734, 3.668, 22.356], [5.319, 1.923, 21.872], [2.358, 3.685, 18.646], [0.547, 7.739, 17.785], [2.924, 7.167, 23.877], [10.333, 9.001, 19.508], [2.598, 5.418, 22.066], [3.299, 8.888, 18.312], [8.753, 3.561, 16.432], [9.169, 7.289, 19.838], [6.405, 0.261, 20.237], [3.871, 7.025, 19.884], [9.731, 5.504, 16.298], [2.203, 8.032, 11.862], [8.61, 7.137, 16.562], [0.321, 5.679, 13.405], [1.372, 1.654, 15.414], [0.945, 5.188, 18.049], [7.493, 0.222, 18.488], [10.204, 8.776, 16.144], [4.324, 6.866, 14.405], [0.184, 8.081, 12.059], [10.293, 1.303, 10.823], [7.514, 10.396, 14.544], [2.617, 6.713, 13.247], [5.029, 9.214, 14.424], [0.256, 4.181, 14.926], [8.718, 5.806, 14.21], [4.818, 9.124, 16.649], [3.241, 0.047, 16.407]]}, "structure_after_r2SCAN": {"cell_angstrom": [10.5, 10.5, 29.0], "elements": "O O Si Si O O O O O Si O O O Si Si Si O O Si O Si O O Si O Si O Si O O O O O O O Si Si O Si O Si Si Si O O O Si Si O Si O O O O Si O O Si O O O O O O Si O O O O O Si O Hf O O O O Hf Hf Hf O O O O O Hf O Hf O Hf O O O O Hf Hf O O Hf O O O Hf Hf Hf O O O O Hf O O Hf O O Hf Hf O O O O O O O O Hf O Hf O O O O Hf O O O Hf Hf O Hf O O Hf O O O O O O Zr Zr O Y O O Zr Zr Zr O O Y O O O O Zr O", "tags": "01011100010100111110101100111011011000000010000101000001101110110101001122121222111121212111222212121112122211222112112212211112111212212221121211111111111111111111111", "positions_angstrom": [[4.548, 9.423, 6.161], [9.88, 3.563, 9.165], [1.286, 8.733, 8.77], [1.098, 1.058, 9.825], [2.765, 6.902, 10.421], [4.894, 2.371, 10.88], [8.358, 1.677, 8.331], [8.595, 7.397, 7.624], [8.01, 4.345, 7.436], [3.051, 5.649, 9.434], [7.079, 8.586, 5.671], [2.412, 1.822, 10.392], [4.397, 6.359, 8.548], [4.321, 5.8, 7.051], [2.304, 0.286, 14.999], [6.162, 1.413, 11.158], [1.397, 9.875, 9.966], [8.579, 8.495, 14.421], [7.986, 7.093, 13.754], [0.946, 1.65, 8.313], [9.368, 7.298, 9.032], [2.76, 8.645, 8.082], [6.274, 0.793, 9.684], [9.127, 1.25, 11.89], [8.089, 6.135, 5.445], [7.242, 4.876, 6.092], [8.815, 10.127, 12.097], [3.692, 2.628, 9.785], [4.744, 5.115, 15.289], [6.336, 0.711, 5.189], [8.753, 5.4, 18.197], [1.541, 5.098, 8.995], [6.229, 2.314, 7.228], [3.328, 0.57, 13.723], [3.689, 4.24, 9.921], [0.662, 1.818, 6.702], [0.393, 9.435, 6.095], [3.767, 2.085, 8.163], [6.037, 2.273, 5.631], [2.039, 2.406, 6.126], [8.977, 3.139, 7.9], [6.831, 1.205, 8.229], [4.497, 10.135, 13.134], [0.237, 0.528, 5.796], [6.647, 10.227, 7.608], [4.456, 2.57, 5.49], [3.451, 2.866, 6.746], [9.196, 8.589, 11.597], [1.895, 8.942, 5.653], [0.112, 4.847, 9.852], [9.952, 2.892, 6.617], [6.951, 3.549, 5.119], [3.434, 4.455, 7.028], [9.718, 8.455, 5.502], [8.378, 7.651, 6.037], [7.677, 1.922, 11.477], [9.288, 5.861, 9.716], [3.227, 8.516, 6.508], [3.868, 9.195, 11.992], [6.4, 6.866, 13.891], [0.487, 4.746, 11.389], [3.613, 6.975, 6.181], [9.401, 1.853, 13.356], [6.127, 4.707, 17.767], [6.135, 9.835, 6.111], [8.985, 8.561, 9.978], [0.512, 7.299, 8.946], [8.162, 7.505, 12.158], [0.296, 9.447, 7.708], [5.799, 5.492, 6.485], [5.133, 5.539, 16.782], [5.788, 0.482, 12.485], [1.588, 0.15, 22.203], [5.423, 8.905, 21.724], [6.554, 6.972, 19.968], [0.22, 0.154, 23.676], [0.736, 10.042, 17.62], [9.425, 1.9, 23.303], [1.587, 7.151, 22.202], [9.425, 8.899, 23.306], [8.825, 9.054, 17.866], [9.338, 0.35, 15.59], [5.829, 7.019, 16.886], [1.336, 9.518, 14.744], [5.468, 7.154, 23.682], [7.792, 7.326, 18.208], [8.28, 0.15, 23.731], [5.235, 5.353, 19.688], [2.7, 1.9, 21.919], [10.304, 5.442, 19.635], [6.589, 3.694, 20.065], [3.739, 5.393, 17.73], [0.22, 7.153, 23.676], [8.28, 3.651, 23.73], [4.172, 8.899, 23.307], [6.836, 7.151, 22.208], [3.686, 2.096, 18.065], [0.173, 5.406, 21.719], [2.469, 0.402, 18.224], [7.948, 1.901, 21.92], [1.358, 7.1, 19.984], [9.209, 0.046, 19.857], [7.893, 3.472, 18.242], [1.588, 3.651, 22.202], [4.861, 8.87, 19.769], [8.279, 7.15, 23.733], [5.468, 0.152, 23.68], [7.949, 5.402, 21.919], [0.473, 6.907, 15.221], [5.122, 1.966, 19.6], [7.95, 8.9, 21.92], [5.468, 3.652, 23.682], [4.172, 5.4, 23.308], [3.984, 3.764, 19.89], [1.327, 3.792, 20.124], [4.173, 1.899, 23.309], [10.092, 2.242, 15.249], [3.982, 0.213, 19.724], [0.173, 8.905, 21.719], [5.422, 5.405, 21.725], [3.604, 7.6, 15.831], [0.22, 3.652, 23.674], [3.027, 3.651, 23.73], [6.564, 10.316, 16.28], [1.191, 2.115, 18.162], [10.315, 1.766, 19.623], [9.322, 3.585, 19.759], [6.837, 0.15, 22.208], [6.444, 1.945, 18.1], [8.95, 1.736, 18.084], [6.168, 8.968, 18.289], [3.028, 0.15, 23.731], [2.422, 7.038, 18.226], [0.173, 1.905, 21.717], [2.701, 8.901, 21.916], [1.323, 0.126, 20.027], [9.424, 5.4, 23.304], [6.836, 3.651, 22.208], [5.421, 1.906, 21.724], [2.463, 3.665, 18.505], [0.634, 7.706, 17.665], [3.027, 7.15, 23.729], [10.439, 8.985, 19.368], [2.7, 5.401, 21.918], [3.422, 8.859, 18.164], [8.841, 3.564, 16.321], [9.269, 7.286, 19.702], [6.507, 0.237, 20.085], [3.968, 7.001, 19.741], [9.835, 5.485, 16.204], [2.238, 8.092, 11.855], [8.646, 7.079, 16.414], [0.515, 5.617, 13.364], [1.469, 1.623, 15.298], [1.047, 5.169, 17.916], [7.608, 0.203, 18.336], [10.306, 8.758, 16.024], [4.442, 6.824, 14.271], [0.214, 8.129, 12.004], [10.333, 1.325, 10.809], [7.627, 10.378, 14.438], [2.694, 6.705, 13.152], [5.146, 9.201, 14.301], [0.391, 4.136, 14.877], [8.886, 5.79, 14.073], [4.928, 9.088, 16.517], [3.342, 0.013, 16.261]]}, "run_times": ["melt and quench of 2 cells with the learned potential PET-MAD, 64 runs (167 atoms): 2,131 to 6,857 s each on 4 vCPUs (AMD EPYC, Intel Xeon).", "r²SCAN relaxation, 127 runs (167 atoms): 118 to 1,053 s each on 16 vCPUs (AMD EPYC, Intel Xeon).", "HSE06 single point, 4 runs (167 atoms): 379 to 1,100 s each on 16 vCPUs (AMD EPYC)."]}